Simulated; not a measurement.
{"formula": "C3H12NNaO8P2", "space_group": "P-1", "property": "point defect", "of": {"defect": "F on O's site", "site": ["O", "2i", 0.3603, 0.2997, 0.9727]}, "method": {"name": "HSE06 supercell at one k-point, with the atoms held where r²SCAN+rVV10 left them after a search in PBEsol, and corrected for its size", "program": "VASP 6.6.1, with our DFT code for the band gap and the permittivities, and pydefect 0.10.1 for the correction"}, "notes": ["Charges from +1 to −1 were calculated, in a supercell of 108 atoms whose images lie 9.7 Å apart. There, at one mean-value k-point, away from Γ, VASP relaxed twelve defect structures with PBEsol, and then, with r²SCAN+rVV10, the best at each charge that the defect held. A relaxation stops, often at its first step in the second functional, once it is predicted to gain under 4 meV more in the first or 8 meV in the second, and that gain is counted. One that runs out of steps may have up to 50 meV left. The size correction (after Kumagai and Oba) uses a static permittivity of 4.3 to 5.6 by axis. Of three sites it is on the one that is lowest at a charge of +1, by 0.26 and 0.51 eV in PBEsol. Its other charges were started only there, and on another site its levels may differ. Of the eight sites that O has, only three were calculated.", "The remaining notes are on the crystal's structure and ground state.", "The gap in r²SCAN+rVV10 is typically 20 to 30% too narrow, by our tests."], "caution": "Some of these results are doubtful; see the notes after them.", "structure": {"cell": {"a": 5.827, "b": 9.062, "c": 9.229, "alpha": 85.86, "beta": 77.03, "gamma": 87.71}, "sites": [["Na", "2i", 0.2012, 0.3996, 0.3808], ["C", "2i", 0.1155, 0.0143, 0.8091], ["C", "2i", 0.1696, 0.9446, 0.6597], ["C", "2i", 0.3363, 0.8088, 0.6459], ["P", "2i", 0.2363, 0.6614, 0.7929], ["P", "2i", 0.3518, 0.744, 0.457], ["O", "2i", 0.0177, 0.3701, 0.1955], ["O", "2i", 0.1587, 0.6387, 0.4594], ["O", "2i", 0.261, 0.7279, 0.942], ["O", "2i", 0.3567, 0.8772, 0.3472], ["O", "2i", 0.3603, 0.2997, 0.9727], ["O", "2i", 0.3962, 0.3389, 0.5783], ["O", "2i", 0.4133, 0.5331, 0.7595], ["O", "2i", 0.4305, 0.1597, 0.3411], ["N", "2i", 0.0133, 0.1656, 0.7876], ["H", "2i", -0.0154, 0.9519, 0.8908], ["H", "2i", 0.0045, 0.9144, 0.6333], ["H", "2i", 0.0432, 0.785, 0.113], ["H", "2i", 0.1352, 0.2316, 0.7167], ["H", "2i", 0.1321, 0.8414, 0.2604], ["H", "2i", 0.2483, 0.0284, 0.5735], ["H", "2i", 0.2291, 0.3285, 0.0559], ["H", "2i", 0.2725, 0.0255, 0.8525], ["H", "2i", 0.3809, 0.3856, 0.9002], ["H", "2i", 0.4251, 0.7161, 0.9705], ["H", "2i", 0.3958, 0.4235, 0.6462], ["H", "2i", 0.4124, 0.0509, 0.3424]], "relaxed_in": "r²SCAN+rVV10", "starting_structure": "a measured one from the Crystallography Open Database"}, "values": {"host_band_gap_eV": 6.67, "stable_charges": [1, -1], "transition_levels": [{"charges": "+1/-1", "above_valence_band_eV": 3.4, "below_conduction_band_eV": 3.27}]}, "ground_state": {"method": "r²SCAN+rVV10", "program": "our DFT code", "energy_above_hull_meV_per_atom": 109, "magnetic_order": "none"}, "notes_on_the_results": {"notes": ["VASP then ran HSE06 on four of the defect's structures and on the perfect cell, with the atoms held. Those are the states that were stable in r²SCAN or might become so, and the hybrid hasn't tested any other charge. The valence-band top is the perfect cell's highest level, moved by r²SCAN's step from its k-point to the true top, and the gap of 6.7 eV is HSE06's by our DFT code.", "As the Fermi level rises through the gap, the defect's charge goes from +1 to −1. (+1/−1) lies 3.40 eV above the valence-band top and 3.27 eV below the conduction-band bottom. It takes more than one electron at once (negative U), and there the charge 0 lies 2.21 eV higher.", "Counting from the valence-band top, the study from r²SCAN+rVV10's energies, in the same gap, has (+1/−1) at 3.23 eV.", "At a charge of +1, it has 3 H at 1.41 to 1.50 Å, where O had 3 H at 0.98 to 1.46 Å, and lies 0.3 Å off the site. At a charge of −1, it has 1 H at 1.00 Å, where O had 2 H at 0.99 Å (of which 2 H are now 2.66 Å away), and lies 2.2 Å off the site, and one H atom has moved 1.2 Å off its site.", "At a charge of +1, HSE06 leaves a force of 0.8 eV/Å, net of any in the perfect cell, on an atom, so that state might gain up to some tenths of an eV by relaxing.", "At a charge of −1 it has moved so far that it is really an interstitial beside a vacancy. Only the nearest neighbours are listed, so longer bonds may be left out.", "HSE06 often makes so wide a gap too narrow, by a few tenths of an eV or, in the widest, by over 2 eV, so levels may lie further from one edge or both than is given, and one just inside the true gap may be missed."], "on_the_method": {"known_error": "Twenty donors' levels were 0.13 eV from measured ones on average, but the eight deeper than 0.1 eV were 0.3 off and the worst 1.2."}}, "run_times": {"this_property": ["Our DFT code, r²SCAN single point, 2 runs (54 atoms): 8 s (24 k-points) and 18 s (84 k-points) on 16 vCPUs (AMD EPYC).", "Our DFT code, r²SCAN single point with band energies, 2 runs (54 atoms, 24 k-points): 17 s (bands at 29 k-points) and 20 s (bands at 85 k-points) on 16 vCPUs (AMD EPYC).", "Our DFT code, HSE06 single point (54 atoms, 12 k-points): 1.9 min on 16 vCPUs (AMD EPYC).", "Our DFT code, r²SCAN single point with band energies (54 atoms, 40 k-points, bands at 4 k-points): 12 s on 16 vCPUs (AMD EPYC).", "Our DFT code, r²SCAN DFPT Γ-point phonons, permittivity and Born charges with their ground state (54 atoms, 24 k-points, further k-points of its own for the field's response): 2.5 min on 16 vCPUs (AMD EPYC).", "pydefect, finite-size charge corrections, 35 runs: 2 to 4 s each on 4 vCPUs, summing to 96 s.", "Its runs, timed or not, include those on the perfect crystal, and the semilocal search for the defect's structures."]}}